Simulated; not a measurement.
{"formula": "BaAuO2", "space_group": "P6_3/mmc", "property": "relaxed structure and formation energy", "method": {"name": "r²SCAN", "program": "our DFT code", "known_error": "On oxides and halides in our tests, it missed measured formation enthalpies by 0.07 eV per atom and volumes by 1% on average. Its competing phases and elements may have used any of our builds. Put on one zero, their energies agreed within 0.13 meV per atom in nine of ten, but about one magnetic run in fifty ended in another state."}, "notes": ["A learned potential took the relaxation's first steps, and DFT finished it. No distortion of lower symmetry was looked for, except any that an order of spins or orbitals brings, so the crystal may be unstable against one.", "The values with spin–orbit coupling rest on a further run, with no atom moved and the spins started along c. All the others leave it out. In our tests on six compounds, our DFT code and VASP differed by 0.01 eV per atom on average in the coupling's effect on the formation energy.", "The hull is built from a list of measured and predicted phases of these elements, in the same method. Most of those were relaxed by a learned potential and then loosely by DFT, which in a few left the potential's cell as it was.", "In our tests the cohesive energies of 22 transition metals missed by 0.4 eV per atom on average, and a compound carries its elements' errors in proportion.", "The states at the Fermi level are averaged over about 0.1 eV.", "The formation energy is relative to bcc Ba, fcc Au and O₂ molecules.", "Without a U, r²SCAN can turn an insulating oxide or halide with moments into a metal.", "r²SCAN can give a metal moments that are too large, or that the real one lacks, and can choose the wrong order."], "caution": "Some of these results are doubtful; see the notes after them.", "structure": {"cell": {"a": 4.236, "c": 12.025}, "sites": [["Ba", "2a", 0, 0, 0], ["Au", "2c", "1/3", "2/3", 0.25], ["O", "4f", "1/3", "2/3", 0.0911]], "relaxed_in": "r²SCAN", "before_relaxation": {"source": "a calculated one from the Alexandria database", "space_group": "P6_3/mmc", "cell": {"a": 4.296, "c": 12.257}, "sites": [["Ba", "2a", 0, 0, 0], ["Au", "2c", "1/3", "2/3", 0.25], ["O", "4f", "1/3", "2/3", 0.0915]]}}, "values": {"formation_energy_eV_per_atom": -1.515, "energy_above_hull_meV_per_atom": 170, "cohesive_energy_eV_per_atom": 4.3, "band_gap_eV": 0.0, "states_at_fermi_level_per_eV_per_atom": 0.97, "unenhanced_sommerfeld_coefficient_mJ_per_K2_per_mol_of_atoms": 2.3, "density_g_per_cm3": 6.51, "volume_Å3_per_atom": 23.36, "magnetic_order": "ferromagnetic", "kind_of_order_is_decided_in_this_method": false, "net_moment_μB_per_formula_unit": 1.0, "formation_energy_with_spin_orbit_eV_per_atom": -1.535, "band_gap_with_spin_orbit_eV": 0.0, "states_at_fermi_level_with_spin_orbit_per_eV_per_atom": 0.7, "dimensions_of_bonding": 3, "is_polar": false, "nearest_neighbours_Å": {"Au–O": 1.91, "Ba–O": 2.68}, "neighbours": {"Ba": "6 O at 2.68 Å", "Au": "2 O at 1.91 Å (180° apart)", "O": "1 Au at 1.91 Å and 3 Ba at 2.68 Å"}, "shortest_distances_of_other_pairs_Å": {"Ba–Au": 3.88}, "lowest_mixture_of_other_formulas": [{"formula": "Ba2AuO3", "space_group": "Cmcm", "share_of_atoms": 0.6, "formation_energy_eV_per_atom": -2.098, "structure_is_by_analogy": true}, {"formula": "BaAu2O4", "space_group": "I4_1/a", "share_of_atoms": 0.35, "formation_energy_eV_per_atom": -1.218, "structure_is_from": "the Materials Project"}, {"formula": "Au", "share_of_atoms": 0.05}], "energy_above_that_mixture_meV_per_atom": 170}, "notes_on_the_results": {"notes": ["Through its 6 O, Ba shares edges with 6 Ba. That count leaves out Au.", "Another structure of this formula, one from the Materials Project in space group C2/m, lies 116 meV per atom below the crystal. That structure has a formation energy of −1.632 eV per atom and 18.0 Å³ per atom, and is listed with 8 atoms in its primitive cell. On its own mesh of k-points, that structure's gap is 1.6 eV in r²SCAN.", "The magnetic order is undecided, since the lowest states are too close to rank with confidence.", "Spin–orbit coupling's change in the states at the Fermi level is so large that it may come from a sharp peak in the density of states, and is then unreliable."]}, "run_times": {"relaxation_and_ground_state": ["The learned potential PET-MAD, first guess at the structure, which DFT may not use (8 atoms): 15 s on 4 vCPUs (AMD EPYC).", "Our DFT code, r²SCAN single point, 16 runs: from 7 s (8 atoms, 147 k-points, light settings) to 29 s (16 atoms, 72 k-points, spin-polarised, light settings) on 4 vCPUs (AMD EPYC), summing to 4.1 min.", "Our DFT code, r²SCAN single point, 3 runs (spin-polarised): from 9 s (16 atoms, 96 k-points, light settings) to 29 s (16 atoms, 288 k-points) on 16 vCPUs (AMD EPYC), summing to 57 s.", "Our DFT code, r²SCAN relaxation, 7 runs (spin-polarised): from 8 s (8 atoms, 243 k-points, 4 steps) to 66 s (32 atoms, 144 k-points, 2 steps) on 16 vCPUs (AMD EPYC), summing to 4.2 min.", "Our DFT code, r²SCAN single point with band energies, 3 runs (8 atoms, 576 k-points, spin-polarised): from 15 s (bands at 20 k-points) to 25 s (bands at 203 k-points) on 16 vCPUs (AMD EPYC), summing to 56 s.", "Our DFT code, r²SCAN single point with density of states (8 atoms, 96 k-points, 768-point k-mesh for the density of states, spin-polarised): 14 s on 16 vCPUs (Intel Xeon).", "Our DFT code, r²SCAN+SOC single point with density of states (8 atoms, 96 k-points, 768-point k-mesh for the density of states): 30 s on 16 vCPUs (AMD EPYC).", "Together these used 2.1 vCPU-hours."]}}